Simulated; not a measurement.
{"formula": "MgBeGeO4", "space_group": "I-4", "property": "orbital make-up of the electronic states", "method": {"name": "r²SCAN, with Löwdin's projections of the states", "program": "our DFT code", "known_error": "In our tests on 61 crystals, our DFT code and VASP agreed within 0.05 eV on a centre and 1 point on a share nine times in ten, but another choice of orbitals often changes a share by 10 to 60% of itself, and typically moves a centre by 0.1 eV, or by 0.3 for an early metal's d and 0.7 for a metal's p."}, "notes": ["Our DFT code projects the states on free atoms' orbitals, made orthogonal by Löwdin's method, and our own script averages over energy, so counts and shares are approximate.", "A shell's centre is the mean energy of the middle 80% of its filled states, over all its element's atoms, and its marks are the means around their 10% and 90% points. Its count includes its share of the bonds, so a formally empty shell has one too.", "What a shell has below the lowest energy that is counted, as in the 2s bands of N, O and F, is left out, so its count can be short.", "Energies are from the valence-band top, and states are counted down to −12 eV, or −17 for Ge 4s. A shell may have gaps between its marks, so its centre is a mean and needn't be a level. Weight in a distant band can pull a mark far out, and the centre too.", "The shares of the highest filled and the lowest empty state are means over any states that are degenerate with them. Those within 0.3 eV can differ, since a flatter band nearby can outweigh that state.", "The remaining notes are on the crystal's structure and ground state.", "The gap in r²SCAN is typically 20 to 30% too narrow, by our tests."], "caution": "Some of these results are doubtful; see the notes after them.", "structure": {"cell": {"a": 4.567, "c": 7.291}, "sites": [["Mg", "2a", 0, 0, 0], ["Be", "2c", 0, 0.5, 0.25], ["Ge", "2b", 0, 0, 0.5], ["O", "8g", 0.1854, 0.2708, 0.3738]], "relaxed_in": "r²SCAN", "starting_structure": "a calculated one from the Alexandria database"}, "values": {"filled_shells": {"Ge 4s": {"electrons_per_atom": 0.6, "centre_eV": -6.71, "lower_mark_eV": -6.8, "upper_mark_eV": -5.5}, "Ge 4p": {"electrons_per_atom": 1.0, "centre_eV": -3.71, "lower_mark_eV": -4.7, "upper_mark_eV": -1.8}, "O 2p": {"electrons_per_atom": 5.1, "centre_eV": -2.04, "lower_mark_eV": -4.9, "upper_mark_eV": -0.3}}, "shares_within_0.3_eV_of_the_valence_band_top_percent": {"O 2p": 98, "the rest": 2}, "shares_within_0.3_eV_of_the_conduction_band_bottom_percent": {"Ge 4s": 19, "O 2p": 11, "Ge 4p": 1, "the rest": 70}, "shares_of_the_highest_filled_state_percent": {"O 2p": 98, "the rest": 2}, "shares_of_the_lowest_empty_state_percent": {"Ge 4s": 19, "O 2p": 8, "the rest": 73}}, "ground_state": {"method": "r²SCAN", "program": "our DFT code", "energy_above_hull_meV_per_atom": 58, "magnetic_order": "none"}, "notes_on_the_results": {"notes": ["The rest of the states lies in shells that aren't named, such as most elements' outer s, or in no orbital, as between the atoms. At the conduction-band bottom it is so large that the named shells are a poor description. Most metals' empty p shells aren't projected on, so their neighbours' counts and shares take in part of that weight."]}, "run_times": {"this_property": ["Our DFT code, r²SCAN single point with density of states (7 atoms, 7×7×7 k-mesh, 15×15×15 k-mesh for the density of states): 16 s on 16 vCPUs (Intel Xeon)."]}}